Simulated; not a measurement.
{"step": "In• + H₂ → In–H + H", "site": "a dangling bond on In, backed by two P and one O", "place": "0.5 Å into the InP from interface 1, the upper cation-terminated (001) face of InP under Al₂O₃", "stack": "Al₂O₃ on In-terminated InP(001)", "series": ["a molecule that passivates one dangling bond and frees an H atom (at H114, a dangling bond on In, backed by two P and one O) in a stack of Al₂O₃ on In-terminated InP(001), by the molecule", "the step X• + H₂ → X–H + H (X is the site's own atom), at the dangling bonds in a stack of Al₂O₃ on In-terminated InP(001)"], "model": "The clean cell has 262 atoms and is 11.8 × 11.8 Å in the plane. It repeats 19 Å of InP and 13 Å of amorphous Al₂O₃, with no vacuum. The cell is a periodic stack of 19 Å of InP(001), at its own r²SCAN lattice in the plane, and 13 Å of amorphous Al₂O₃, of about 3.2 g/cm³. The channel's two faces have 34 In–O and 2 In–H bonds. The film has just enough oxygen to close every shell. The learned potentials NEP89 and PET-MAD melted the film and cooled it over about 140 ps, with restraints that kept the faces' chosen bonds, the layers and a small dipole, and kept it from crystallising. It was chosen from several such quenches for a clean gap and a weak field in the channel, in r²SCAN, as Al₂O₃ on cation-terminated In₀.₅Ga₀.₅As(001), whose elements were then changed. r²SCAN made and undid 12 defects in it, to let it settle, and relaxed its atoms and its period. A real interface has many local structures, and this is only one model. The disorder of so small a cell leaves a built-in field of about 0.5 V/nm in the film, in HSE06, which shifts its levels with depth.", "method": "Plane-wave PAW DFT in our DFT code, with waves that fade out about a cutoff of 510 eV and end at 561, the one k-point (¼, ¼, ¼) and 0.01 eV of Gaussian smearing. A model of springs sketched routes for this step, with its possible partners and the sides from which they meet. PET-MAD and another learned potential followed those, and proposed 5 routes. The meta-GGA r²SCAN took a single point at each one's top, and relaxed the ends of each, with all atoms free in a fixed lattice. It ran a climbing-image nudged elastic band of five inner images on 1 of them. The screened hybrid HSE06 then relaxed that route's ends and band again. The values in the double range-separated hybrid HISS and the long-range corrected hybrid LC-ωPBE are single points on HSE06's structures. The values in r²SCAN+rVV10 and the GGA RPBE are single points on r²SCAN's structures. The periodic images of each stage's fitted dipole are removed by this study's own model of layered dielectrics. Every functional's start, top and end were solved with a search for lower electronic states. This is one step at one site of one model, and another mechanism can be lower. The energies have no vibrations, tunnelling or temperature.", "known_errors": "Against 10 measured activation energies of H₂'s reaction with dangling bonds and of the H's loss, with zero-point terms, HSE06 was 0.35 eV off on average (16% of their size). That missed our marks, but beat predicting no change between like cases. The others' mean misses were: HISS 0.36 eV (17%), r²SCAN 0.39 eV (18%). At the Si and Ge of a channel, its barriers counted from H₂ in the gas were on average 0.33 eV too low (21%), and its energies to free an H atom 0.48 eV too high (18%). Some of the measured barriers count from H₂ dissolved in the oxide, which could move that first error by 0.1 eV (6%) either way. Those are all in Si, SiGe, SiC or SiO₂, and no other material's, passivant's or step's energy was checked. In 162 cases drawn at random, a wider search from another seed found a top over 0.1 eV lower in r²SCAN for 11, by up to 1.05 eV (65% of its barrier). In 124 cases, VASP's r²SCAN barrier on the same structures differed by 0.01 eV on average (0.9%). A site alone was relaxed once from the clean stack's structure, with no search for lower forms. ", "notes": ["In HSE06 and r²SCAN the H that is given off ends bonded to P96, and not as a free atom.", "In HSE06, HISS, r²SCAN, r²SCAN+rVV10 and RPBE the end has an electron in the stack's own bands, or on atoms further from the site. Its energy then may depend on this thin cell, so no barrier or reaction energy uses it.", "In LC-ωPBE the end has spin or a change of bonds elsewhere in the stack. Its energy then depends on this thin cell, so no barrier or reaction energy uses it."], "conventions": "The reaction energy is the end's less the start's. Each is this route's own local minimum, with the reactants or the products side by side, and their lowest form can lie well under it. Atoms keep their numbers in the clean stack, but for added ones and the site's own H, which follow those, and z runs across the layers. Each near atom is given in one periodic image, so a bond may cross the cell's edge. An IAO charge is an atom's charge in our DFT code's intrinsic atomic orbitals.", "bonds_in_HSE06": {"broken": ["P96–In99", "In99–O184", "H263–H264"], "formed": ["P96–H264", "In99–O137", "In102–H263", "Al143–O184"]}, "barrier_eV": {"HSE06": 1.19, "HISS": 1.2, "LC-ωPBE": 1.16, "r²SCAN": 1.17, "r²SCAN+rVV10": 1.18, "RPBE": 1.27}, "eV over the neutral dangling bond alone and H₂ in the gas": {"start": {"HSE06": 0.07, "HISS": 0.04, "LC-ωPBE": 0.04, "r²SCAN": -0.01, "r²SCAN+rVV10": -0.12, "RPBE": 0.25}, "top": {"HSE06": 1.26, "HISS": 1.24, "LC-ωPBE": 1.2, "r²SCAN": 1.16, "r²SCAN+rVV10": 1.07, "RPBE": 1.52}}, "eV over the neutral passivated site alone and a free H atom": {"start": {"HSE06": -1.7, "HISS": -1.63, "LC-ωPBE": -1.47, "r²SCAN": -1.88, "r²SCAN+rVV10": -1.95, "RPBE": -1.8}, "top": {"HSE06": -0.51, "HISS": -0.43, "LC-ωPBE": -0.31, "r²SCAN": -0.71, "r²SCAN+rVV10": -0.77, "RPBE": -0.53}}, "reaction_energy_between_the_separated_parts_eV": {"HSE06": 1.77, "HISS": 1.67, "LC-ωPBE": 1.51, "r²SCAN": 1.87, "r²SCAN+rVV10": 1.83, "RPBE": 2.05}, "agreement_of_the_functionals": {"spread_of_the_barrier": "0.11 eV, or 9% of HSE06's barrier"}, "paths": {"HSE06": {"distance_along_it_angstrom": [0.0, 1.11, 2.25, 3.26, 4.39, 5.39, 6.44], "uncorrected_energy_eV": [0.0, 0.06, 0.2, 1.19, 0.73, 0.52, 0.28], "lengths_angstrom": {"P96–In99": [2.83, 2.86, 2.91, 3.04, 3.3, 3.67, 4.23], "P96–H264": [3.85, 3.24, 2.84, 2.7, 1.81, 1.5, 1.41], "In99–O137": [3.04, 3.02, 3.02, 3.28, 3.03, 2.45, 2.15], "In99–O184": [2.42, 2.43, 2.43, 2.47, 2.5, 2.6, 3.03], "In102–H263": [3.03, 2.7, 2.48, 1.79, 1.72, 1.72, 1.73], "Al143–O184": [2.62, 2.6, 2.59, 2.48, 2.48, 2.58, 2.14], "H263–H264": [0.75, 0.75, 0.76, 1.58, 2.95, 3.67, 3.98]}}, "r²SCAN": {"distance_along_it_angstrom": [0.0, 1.1, 2.36, 3.4, 4.54, 5.43, 6.57], "uncorrected_energy_eV": [0.0, 0.06, 0.24, 1.17, 0.8, 0.6, 0.39], "lengths_angstrom": {"P96–In99": [2.81, 2.83, 2.87, 3.03, 3.29, 3.63, 4.19], "P96–H264": [3.89, 3.3, 2.89, 2.76, 1.82, 1.5, 1.41], "In99–O137": [3.04, 3.02, 3.07, 3.32, 3.0, 2.41, 2.16], "In99–O184": [2.42, 2.43, 2.41, 2.48, 2.47, 2.6, 3.06], "In102–H263": [3.13, 2.75, 2.44, 1.77, 1.73, 1.73, 1.73], "Al143–O184": [2.62, 2.6, 2.6, 2.44, 2.51, 2.57, 2.1], "H263–H264": [0.75, 0.75, 0.76, 1.65, 2.97, 3.56, 3.92]}}}, "hydrogen's_vibrations_in_r²SCAN": {"moving_atoms_with_all_others_held": ["H263", "H264"], "harmonic_modes_per_cm": {"start": [99, 161, 181, 242, 329, 4345], "top": ["730i", 435, 473, 536, 1234, 1530], "end": [439, 500, 513, 547, 1756, 2397], "H₂ in the gas": [4437]}, "zero_point_energy_to_add_eV": {"barrier": {"H": -0.071, "D": -0.05}, "top_over_H₂_in_the_gas": {"H": -0.01, "D": -0.01}, "reverse_barrier": {"H": -0.12, "D": -0.085}, "reaction_energy": {"H": 0.049, "D": 0.035}}}, "rates": {"about": "Estimates as (kT/h) exp(−barrier/kT), with any zero-point term above, and with no entropy or tunnelling. They are for atoms that already lie as at that end, so the supply of a reactant isn't in them. A barrier under 0.15 eV has none, nor has a path with no top between its ends, or an end that is held or that lies over a dip. The isotope ratio is from the harmonic partition functions of the modes above. An error of 0.1 eV is a factor of 18 at 125 °C, and of 6 at 400 °C.", "forward at 125 °C": {"log10_per_second": {"HSE06": -1.2, "HISS": -1.4, "LC-ωPBE": -0.9, "r²SCAN": -1.0, "r²SCAN+rVV10": -1.1, "RPBE": -2.3}, "spread_in_decades": 1.4, "rate_over_that_with_D_for_every_moving_H": 3.9}, "forward at 400 °C": {"log10_per_second": {"HSE06": 4.8, "HISS": 4.7, "LC-ωPBE": 5.0, "r²SCAN": 4.9, "r²SCAN+rVV10": 4.8, "RPBE": 4.2}, "spread_in_decades": 0.8, "rate_over_that_with_D_for_every_moving_H": 2.7}}, "electrons_in_HSE06": {"gap of InP, eV": 1.32, "start": {"iao_charges": {"H263": 0.0, "H264": 0.02, "In102": 0.5}, "hirshfeld_spins": {"In102": 0.44, "P94": 0.1, "P93": 0.1}, "localised orbitals over the valence edge of InP": [{"eV": 0.72, "spin": "up", "filling": 1.0, "largest_shares": {"In102": 0.36, "P93": 0.12, "P94": 0.12}}, {"eV": 1.85, "spin": "down", "filling": 0.0, "largest_shares": {"In102": 0.23, "P94": 0.07, "P93": 0.07, "O108": 0.04}}]}, "top": {"iao_charges": {"H263": -0.11, "H264": -0.06, "In102": 0.61}, "hirshfeld_spins": {"P96": 0.33, "H264": 0.17, "In99": 0.08, "In102": 0.07}, "localised orbitals over the valence edge of InP": [{"eV": 0.73, "spin": "down", "filling": 0.0, "largest_shares": {"P96": 0.28, "H264": 0.18, "H263": 0.07, "In83": 0.05}}]}, "end": {"iao_charges": {"H263": -0.14, "H264": 0.04, "In102": 0.56}, "hirshfeld_spins": {"In97": 0.08, "In103": 0.04, "P91": 0.03, "In100": 0.03}}}, "ends_in_HSE06": {"start": [{"atom": "H263", "bonds_angstrom": {"H264": 0.747}}, {"atom": "H264", "bonds_angstrom": {"H263": 0.747}}, {"atom": "In102", "bonds_angstrom": {"O108": 2.158, "P94": 2.597, "P93": 2.682}, "bond_angles_degrees": [102.1, 105.1, 117.1]}], "end": [{"atom": "H263", "bonds_angstrom": {"In102": 1.726}}, {"atom": "H264", "bonds_angstrom": {"P96": 1.407}}, {"atom": "In102", "bonds_angstrom": {"H263": 1.726, "O108": 2.156, "P94": 2.544, "P93": 2.623}, "bond_angles_degrees": [101.5, 103.5, 108.4, 109.5, 117.1, 117.5]}]}, "near_atoms_in_HSE06_angstrom": {"start": {"H264": [-1.13, 0.52, 1.74], "H263": [-1.48, -0.07, 1.43], "In99": [1.96, 0.56, 0.07], "P96": [0.12, 1.87, -1.64], "O111": [2.05, -1.0, 1.53], "In102": [-1.56, -2.66, -0.13], "O184": [1.33, 1.36, 2.27], "P93": [-2.93, -0.98, -1.71], "Al202": [1.81, -0.1, 3.03], "O105": [2.91, 2.36, -0.01], "In88": [-1.42, 0.51, -3.2], "O106": [-3.12, 2.53, 0.21], "In104": [-1.58, 3.52, -0.83], "O155": [0.48, -0.71, 4.03], "O162": [1.03, 3.76, 1.64], "In103": [-4.09, 0.85, -0.42], "O231": [0.98, -3.13, 2.63], "Al207": [0.56, 2.75, 3.14], "P94": [0.04, -3.94, -1.73], "Al147": [-0.17, -2.35, 3.77], "Al143": [2.73, 3.4, 1.38], "O182": [-1.89, -2.53, 3.29], "O115": [-4.39, 0.24, 1.58], "O136": [-0.56, 1.79, 4.26], "O108": [-2.66, -4.27, 0.79], "O137": [4.72, 0.37, 1.32], "In83": [1.39, 3.46, -3.26], "O173": [-3.27, 2.63, 3.01], "Al170": [-4.24, 1.12, 3.16], "O229": [-3.52, -0.16, 4.17], "Al241": [-2.47, -4.2, 2.59]}, "top, those over 0.1 Å from the start": {"H264": [0.0, 0.0, 0.0], "H263": [-0.69, -1.29, 0.59], "In99": [1.79, 0.47, 0.1], "P96": [0.0, 2.01, -1.81], "O111": [2.18, -1.0, 1.62], "In102": [-1.59, -2.6, -0.24], "O184": [1.39, 1.39, 2.36], "O105": [2.82, 2.27, 0.0], "In88": [-1.51, 0.5, -3.26], "In104": [-1.65, 3.59, -0.84], "Al143": [2.67, 3.28, 1.42], "O108": [-2.63, -4.17, 0.77], "O137": [4.83, 0.39, 1.32], "In83": [1.39, 3.55, -3.34]}, "end, those over 0.1 Å from the start": {"H264": [0.65, 1.52, -1.01], "H263": [-0.87, -1.59, 0.96], "In99": [2.97, 0.19, 0.13], "P96": [-0.1, 2.15, -2.02], "O111": [2.14, -1.0, 1.63], "O184": [1.53, 1.52, 2.45], "O105": [2.84, 2.21, -0.01], "In88": [-1.55, 0.42, -3.33], "In104": [-1.65, 3.66, -0.8], "O162": [0.88, 3.71, 1.61], "Al143": [2.55, 3.13, 1.47], "In83": [1.48, 3.62, -3.45]}}, "run_times": ["r²SCAN relaxation in our DFT code (262 atoms): 101 s on 16 vCPUs (AMD EPYC).", "r²SCAN single point with a search for lower states in our DFT code, 5 runs (261 to 263 atoms): 168 to 814 s each on 16 vCPUs (AMD EPYC, Intel Xeon).", "sketches of the reaction's routes from a model of springs: 5 s on 2 vCPUs (AMD EPYC).", "searches for saddles and their ends with a learned potential, and not DFT (263 atoms): 23 s on one shared H100.", "r²SCAN single point in our DFT code, 5 runs (263 atoms): 110 to 459 s each on 16 vCPUs (AMD EPYC, AMD EPYC 9755, Intel Xeon 6975P-C, Intel Xeon Platinum 8259CL, Intel Xeon Platinum 8488C).", "r²SCAN relaxation of a reaction's end in our DFT code, 11 runs (261 to 263 atoms): 424 to 1,002 s each on 16 vCPUs (AMD EPYC, AMD EPYC 9755, Intel Xeon).", "search of the reaction's routes with the learned potential PET-MAD (263 atoms): 970 s on 16 vCPUs (AMD EPYC).", "r²SCAN elastic band in our DFT code (263 atoms): 1,695 s on 32 vCPUs (AMD EPYC).", "HSE06 relaxation in our DFT code (262 atoms): 233 s on 32 vCPUs (AMD EPYC).", "HSE06 single point with a search for lower states in our DFT code (262 atoms): 54 s on one H200.", "HSE06 relaxation of a reaction's end in our DFT code (263 atoms): 1,311 s on 32 vCPUs (AMD EPYC 9755).", "HSE06 relaxation of a reaction's end in our DFT code, 2 runs (261 to 263 atoms): 27 to 29 s each on one H100.", "HSE06 elastic band in our DFT code (263 atoms): 336 s on one H100.", "HSE06 single point with a search for lower states in our DFT code, 4 runs (261 to 263 atoms): 50 to 89 s each on one H100.", "HISS single point with a search for lower states in our DFT code, 4 runs (261 to 263 atoms): 65 to 115 s each on one H100.", "HISS single point with a search for lower states in our DFT code (262 atoms): 61 s on one H200.", "RPBE single point with a search for lower states in our DFT code, 5 runs (261 to 263 atoms): 147 to 1,170 s each on 16 vCPUs (AMD EPYC, Intel Xeon).", "r²SCAN+rVV10 single point with a search for lower states in our DFT code, 5 runs (261 to 263 atoms): 317 to 1,459 s each on 16 vCPUs (AMD EPYC, Intel Xeon).", "LC-ωPBE single point with a search for lower states in our DFT code, 5 runs (261 to 263 atoms): 102 to 248 s each on one H100.", "r²SCAN displacements of hydrogen in our DFT code, 3 runs (263 atoms): 842 to 1,461 s each on 16 vCPUs (AMD EPYC, Intel Xeon)."]}